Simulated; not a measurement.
{"formula": "Ba2CaPd3Bi4", "space_group": "P-4m2", "property": "optical response and colour of a metal", "method": {"name": "r²SCAN+rVV10", "program": "dft", "known_error": "In our tests on 21 metals, its reflectance near 633 nm missed the measured one by 4 percentage points in the median, but by 19 to 28 in copper, TiN and AuAl₂, and in an earlier test by 38 in VN."}, "notes": ["The spectrum is that of independent particles, without local fields or spin–orbit coupling. The free electrons' damping isn't calculated, but taken as 0.1 eV. The transitions between bands are smeared by 0.1 eV, and their lifetimes, which would smooth peaks and dips, are left out.", "A reflectance is a flat surface's at normal incidence, and the colour is that of its mirror reflection in daylight. They and ε are means over polarisations. The film is free-standing and has that mean ε, and the sunlight is AM1.5G. The sphere is far smaller than the wavelength, and a value for a range is a mean over photon energy. The dip is the lowest clear local minimum from 390 to 750 nm, and its place is only rough.", "The lowest plasmon is taken as the first energy at which ε₁ rises through zero with an ε₂ under 2, or under 5 if that zero is sharp. The strongest peak of energy loss can lie far higher. Over 8 eV ε₁ often grazes zero, so the plasmon can be many eV wide, and another zero could have counted. Its energy hasn't been tested against measurement."], "structure": {"cell": {"a": 4.841, "c": 12.039}, "sites": [["Ba", "2g", 0, 0.5, 0.2638], ["Ca", "1a", 0, 0, 0], ["Pd", "1b", 0.5, 0.5, 0], ["Pd", "2g", 0, 0.5, 0.6164], ["Bi", "1c", 0.5, 0.5, 0.5], ["Bi", "1d", 0, 0, 0.5], ["Bi", "2g", 0, 0.5, 0.8468]], "relaxed_in": "r²SCAN+rVV10", "starting_structure": "a calculated one from the Alexandria database"}, "values": {"unscreened_plasma_energy_of_free_electrons_eV": 3.03, "least_unscreened_plasma_energy_over_polarisations_eV": 1.54, "polarisation_of_plasmon_and_onset": "across c", "lowest_plasmon_eV": 11.45, "interband_onset_eV": null, "reflectance_percent": {"450 nm": 39, "550 nm": 33, "633 nm": 35, "650 nm": 35}, "permittivity_at_633_nm": {"ε1": 3.4, "ε2": 8.4}, "dip_in_reflectance": {"wavelength_nm": 560, "reflectance_percent": 33}, "interband_ε2": {"0.5 eV": 52, "0.75 eV": 30, "1 eV": 26, "1.25 eV": 12, "1.5 eV": 7.1, "2 eV": 8.5, "3 eV": 12, "5 eV": 6.9}, "colour_CIELAB": {"L*": 65, "a*": 4, "b*": -5, "C*": 7}, "sunlight_absorbed_by_an_opaque_piece_percent": 51, "daylight_through_a_10_nm_film_percent": 45, "width_of_hyperbolic_range_eV": 0.0, "absorption_of_a_small_sphere_in_water_um2_per_um3": {"400 to 700 nm": 17, "700 to 1350 nm": 12}, "mean_interband_ε2_from_800_to_2500_nm": 24}, "ground_state": {"method": "r²SCAN+rVV10", "program": "dft", "energy_above_hull_meV_per_atom": 57, "magnetic_order": "none"}, "notes_on_the_results": {"notes": ["The free electrons' plasma energy is 3.03 eV (3.6 across c and 1.5 along c). The plasmon is given for light polarised across c, where the crystal conducts best. That polarisation's ε₁ first rises through zero at 1.85 eV, but with an ε₂ of 7.0 that is too damped to count as a plasmon. The lowest zero that is sharp, or has little loss, is the plasmon at 11.45 eV.", "Up to 8 eV, the mean ε₂ of the transitions between bands has a local peak of 12 at 2.9 eV. For light polarised across c, the ε₂ of the transitions between bands is already over 1 at 0.3 eV, the lowest energy that is looked at, so no onset is given. A clear window, in which it stays under 1 just above the plasmon, is looked for only where the plasmon lies under 5 eV.", "At 633 nm, depending on the polarisation, it reflects 34% across c and 38% along c, a contrast of 4 points.", "Between 0.5 and 5 eV, a small sphere of it in water absorbs with its most prominent peak at 1.74 eV, where its cross-section for each volume is 19 μm² per μm³ and ε is −1.6 + 7.2i for the polarisation that absorbs most. By 5 eV that cross-section has risen further, to 62. The sphere's plasmon needs ε₁ near −3.5 and a small ε₂.", "From 1.45 eV to 1.85 eV, ε₁ is negative for one polarisation and positive for another, and that is the widest of several such stretches. But to count as hyperbolic it has to be larger in size than ε₂ in both, and no such range is 0.05 eV wide. Within that stretch it comes nearest at 1.55 eV, where ε is −4.9 + 8.1i across c and 3.4 + 5.2i along c."]}, "run_times": {"this_property": ["r²SCAN+rVV10 single point with independent-particle optics (10 atoms, 256 k-points, 128-point k-mesh for the optics, 180 bands, k·p interpolation between the k-points): 2.5 min on 4 vCPUs (AMD EPYC)."]}}